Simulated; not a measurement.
{"formula": "Ru2Ge3", "space_group": "P-4c2", "property": "refractive index and optical absorption", "method": {"name": "r²SCAN by independent particles, moved to HSE06's gap, without excitons, local fields, phonons or spin–orbit coupling", "program": "dft", "known_error": "In our tests on 54 crystals with direct gaps over 1.2 eV, it missed the refractive index measured below the gap by 3% on average, while Abbe numbers were about a quarter too high, and absorption near the edge was often only half the measured."}, "notes": ["The onsets share the error of HSE06's gap. In our tests on 13 compounds of Ru, Rh or Os without moments, to which it gave under 2.3 eV, HSE06's gap was always wider than the measured one, by 0.35 eV on average.", "The remaining notes are on the crystal's structure and ground state.", "A real form can lie above another if it is made at high pressure or temperature. DFT can also misrank two forms, as r²SCAN puts rutile above anatase, and hcp Co above bcc.", "In an intermetallic compound, boride, carbide or silicide of a transition metal, the gap in r²SCAN can be too wide as well as too narrow."], "structure": {"cell": {"a": 5.736, "c": 9.278}, "sites": [["Ru", "2a", 0, 0, 0.25], ["Ru", "2d", 0.5, 0.5, 0], ["Ru", "4i", 0, 0.5, 0.1233], ["Ge", "4e", 0.3265, 0.3265, 0.25], ["Ge", "8j", 0.1517, 0.2823, 0.9143]], "relaxed_in": "r²SCAN", "starting_structure": "a calculated one from the Materials Project"}, "values": {"refractive_index_at_long_wavelengths": 4.59, "electronic_permittivity": 21.0, "refractive_index_at_589_nm": 5.22, "refractive_index_at_589_nm_by_polarisation": {"across c": 5.03, "along c": 5.59}, "birefringence_at_long_wavelengths": 0.239, "birefringence_at_589_nm": 0.558, "abbe_number": null, "onset_of_direct_absorption_at_1_per_μm_eV": 1.5, "onset_above_band_gap_eV": 0.72, "onset_of_direct_absorption_at_10_per_μm_eV": 1.67, "direct_absorption_at_589_nm_per_μm": 57, "efficiency_of_an_ideal_solar_cell_0.5_μm_thick_by_direct_absorption_percent": 14.0}, "ground_state": {"method": "r²SCAN", "program": "dft", "energy_above_hull_meV_per_atom": 6, "magnetic_order": "none"}, "notes_on_the_results": {"notes": ["Every transition is moved up by 0.32 eV, which makes the least direct gap 0.78 eV, as in HSE06. That is also its band gap.", "The transition across r²SCAN's least direct gap, at Γ, is forbidden or nearly so: its Kane energy 2|p|²/m is under 0.01 eV. The first transition at that point whose mean Kane energy is 1 eV or more lies 1.53 eV higher.", "Direct absorption that is under 1 per μm, but can still matter in a thick piece, begins at the least direct gap of 0.78 eV.", "Some polarisation reaches 1 per μm at 1.45 eV, and at 1.54 eV all of them do, a spread of 0.09 eV. By axis, it is first reached at 1.54 eV across c and 1.45 eV along c.", "Up to 8 eV, the mean ε₂, smoothed, has peaks of 27 at 2.0 eV and 21 at 5.5 eV.", "Light of 589 nm lies above the direct gap, so the index there is the real part of a complex one, which we haven't tested and which can change fast with the wavelength. The mean index doesn't rise from 656 nm to 486, where it is 6.25 and 4.46, so it has no Abbe number.", "Sunlight (AM1.5G) offers 55.8 mA/cm² above the band gap of 0.78 eV, of which a film 500 nm thick on a mirror, with no reflection at its front, absorbs 31.5. With only the radiative loss of a perfect absorber with that gap, a film's efficiency would be 14.0%.", "The remaining notes are on the crystal's structure and ground state.", "The crystal lies 6 meV per atom above another structure of this formula, one from the Materials Project in space group Pbcn."]}, "run_times": {"this_property": ["HSE06 single point with band energies (20 atoms, 75 k-points, bands at 2 k-points): 2.4 min on 16 vCPUs (AMD EPYC).", "r²SCAN single point with independent-particle optics, 2 runs (20 atoms, 100 k-points): 39 s (1 k-point for the optics, 64 empty bands) and 12 min (104 empty bands) on 4 vCPUs (AMD EPYC).", "Together these used 88 vCPU-minutes."]}}